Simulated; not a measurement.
{"fragment": "NiCl2", "formula": "NiCl2", "face": "NiSi(010)", "about": "Part of a network of reactions for the thermal atomic layer deposition of NiSi on itself. The slab was cut from the crystal at rev-vdW-DF2's lattice (a = 5.156, b = 3.364, c = 5.600 Å), and is 6.7 Å thick, with its lowest 40% of atoms held and Ni and Si outermost. In rev-vdW-DF2 its surface energy is 16% above that of the lowest face that was tried, (111), at chemical potentials midway between those of the film's equilibria with its two neighbouring solids. In rev-vdW-DF2's tests of this slab with Cl, CO and an adatom, a finer k-mesh than the energies' moved an energy of adsorption by up to 0.01 eV (0.9%), a wider cell (where the site was the same) by 0.05 eV (3.9%), and more held layers by 0.03 eV (2.3%), where the percentages are of those energies' mean size. Large adsorbates in the wide cell also shift the top atoms sideways, by up to 0.5 Å, which those tests don't cover. ", "method": "Plane-wave PAW DFT. rev-vdW-DF2 made the structures and vibrations, from starts that learned potentials proposed, and r²SCAN+rVV10, optB88-vdW and RPBE are single points on those structures. optB88-vdW is close kin to rev-vdW-DF2, so their agreement shows little, and RPBE has no dispersion, so it binds large fragments too weakly. A star marks what is adsorbed. Each fragment is alone in its cell on a clean face, where a film that grows is crowded and rough. Energies are electronic, with no zero-point energy unless they say so. The slab is Ni40Si40, with its lowest 32 atoms held, in a cell of 1.16 nm² by 22.5 Å, with a dipole correction. Its k-mesh is 2×2 shifted for structures and 3×3 shifted for energies, which are extrapolated from a Gaussian smearing of 0.2 eV. Each energy had a search for lower electronic states. rev-vdW-DF2's also tested for a magnet, and the other methods have spin only where it found one. Free molecules and solids were relaxed in rev-vdW-DF2 too, in cells and meshes of their own, and each method has one cutoff for them and the slab. Atoms count as bonded within 1.22 times the sum of their covalent radii plus 0.1 Å, and hollows of different stacking aren't told apart. Wavenumbers are with the slab held still, so by the reduced mass the stretch of a bond to one of its atoms is too low, by up to about half where that atom is much the lighter.", "search": "The learned potential PET-MAD relaxed 112 starts, which were made by bringing the free molecule down onto the face, and as that could put its centre on the slab, 48 more that were docked. It then tried 64 changes to the lowest. Another learned potential relaxed 144 more starts. DFT relaxed 5 of the proposed structures.", "known_errors": ["Against 9 binding energies of H, O and small molecules on Ru, Rh and Ir, derived from measurements, the mean absolute error was 0.33 eV (29% of the mean size) in rev-vdW-DF2, 0.49 (43%) in r²SCAN+rVV10, 0.33 (29%) in optB88-vdW and 0.29 (25%) in RPBE. In rev-vdW-DF2, all of them were too strong. RPBE's error is mostly that of NH₃ and two alkanes, which it binds too weakly or not at all. In rev-vdW-DF2, 7 differences between them of over 0.2 eV (0.61 on average) were 25% off, and 100% had the right sign. So rev-vdW-DF2 missed our pass mark (0.2 eV and 25%, with differences under 50% off and 85% right in sign). Trends between faces are barely tested. No measured case had a halogen, a precursor or a large ligand, or was on Mo or a compound.", "In all 26 whole reactions that were checked against tabulated enthalpies (of metal halides, carbonyls and RuO₄), all four methods put the way from the gaseous precursor to the film too far uphill, by a mean 1.6 to 1.9 eV a molecule (47% to 57% of the mean size). Their spread doesn't show this error, and how it's shared among the steps is unknown.", "A random 75 early fragments were searched again, about three times as hard and from another seed. In rev-vdW-DF2 that found a state over 0.1 eV lower (3% of a mean formation energy) in 6 of them, by at most 0.8 eV. The larger ones among them had had about 50 to 65 starts on PET-MAD, where later ones have 112."], "first_starts_that_became_something_else_on_PET-MAD": {"NiCl* + Cl*": 17}, "adsorption_energy_eV": {"reaction": "NiCl2(g) → NiCl2*", "unpaired_electrons_in_the_gas": 2, "rev-vdW-DF2": -3.85, "r²SCAN+rVV10": -3.72, "optB88-vdW": -3.7, "RPBE": -2.68, "range": "1.17 eV, 34% of their mean size (0.15 eV without RPBE)", "signs": "agree"}, "formation_energy_eV": {"reaction": "Ni(solid) + 2 HCl(g) → NiCl2* + H2(g)", "rev-vdW-DF2": -2.42, "r²SCAN+rVV10": -2.65, "optB88-vdW": -2.43, "RPBE": -1.72, "range": "0.93 eV, 40% of their mean size (0.23 eV without RPBE)", "signs": "agree"}, "desorption": {"about": "Whole, by detailed balance with an ideal gas, assuming that every collision sticks with no barrier, on 15 sites a nm². It may react sooner. The adsorbate's atoms vibrate harmonically on a rigid slab, with imaginary modes and those under 50 cm⁻¹ raised to that, which understates the entropy of what is loosely bound.", "°C": [200, 300, 400], "rev-vdW-DF2_zero_point_change_on_adsorbing_eV": 0.03, "free_energy_of_adsorption_at_10_Pa_eV": {"rev-vdW-DF2": [-2.53, -2.27, -2.01], "r²SCAN+rVV10": [-2.41, -2.14, -1.88], "optB88-vdW": [-2.39, -2.13, -1.86], "RPBE": [-1.37, -1.11, -0.84]}, "log10_rate_constant_per_s": {"rev-vdW-DF2": [-23.1, -16.1, -11.3], "r²SCAN+rVV10": [-21.8, -15.0, -10.3], "optB88-vdW": [-21.6, -14.9, -10.2], "RPBE": [-10.7, -5.9, -2.5], "range": [12.4, 10.2, 8.8], "range_without_RPBE": [1.5, 1.2, 1.1]}}, "in_rev-vdW-DF2": {"bonded": "Ni to 4 Ni and 3 Si; Cl to 1 Si; Cl to 2 Ni", "bonds_to_the_slab_Å": {"Ni1–Si(s)": [2.24, 2.31, 2.32], "Ni1–Ni(s)": [2.51, 2.57, 2.6, 2.75], "Cl2–Si(s)": [2.19], "Cl3–Ni(s)": [2.29, 2.48]}, "own_bonds_Å": {"Ni1–Cl2": 2.58, "Ni1–Cl3": 2.32}, "bader_charge_e": -1.2, "bader_charges_e": {"Ni1": -0.04, "Cl2": -0.67, "Cl3": -0.48}, "work_function_eV": {"clean": 5.01, "with_it": 5.17}, "d_band_centre_of_the_bonded_atoms_when_clean_eV": -2.02, "largest_move_of_a_slab_atom_Å": 0.67, "wavenumbers_cm-1": "58 83 112 148 155 177 194 268 270", "poses_and_their_eV_above_it_on_the_structures_mesh": [["Ni to 4 Ni and 3 Si; Cl to 1 Si; Cl to 2 Ni", 0.0], ["Ni to 1 Ni and 2 Si; Cl to 1 Ni (×2)", 0.11]], "structure_Å": "Ni1 0.00 0.00 0.49; Cl2 1.65 -1.14 2.10; Cl3 -1.71 0.04 2.05; Si(s) -1.10 0.09 -1.54; Ni(s) 1.22 1.07 -1.51; Ni(s) 0.66 -1.44 -1.57; Si(s) 2.21 -0.56 0.07; Si(s) -0.09 2.20 0.05; Ni(s) -2.41 1.21 -0.01; Ni(s) -2.12 -1.33 0.26"}, "doubts": ["Some of these results are doubtful; see the notes after them."], "notes_on_the_results": {"doubts": ["In DFT 2 of its 5 starts didn't stay whole, and the lowest of those became NiCl* + Cl*, so this minimum may be a high and short-lived one, whose energy is no guide to how strongly the face binds it."]}, "run_times": ["a search for a fragment's poses with the learned potential PET-MAD (83 atoms): 988 s on 16 vCPUs (Intel Xeon).", "relaxations with a learned potential, and not DFT (83 atoms): 16 s on one shared H100.", "rev-vdW-DF2 relaxation of a slab, 6 runs (80 to 83 atoms): 40 to 263 s each on 16 vCPUs (AMD EPYC, Intel Xeon).", "rev-vdW-DF2 single point on a slab, with a search for lower electronic states, 3 runs (80 to 83 atoms): 25 to 507 s each on 16 vCPUs (AMD EPYC, Intel Xeon).", "r²SCAN+rVV10 single point on a slab, with a search for lower electronic states, 2 runs (80 to 83 atoms): 113 to 243 s each on 16 vCPUs (AMD EPYC, Intel Xeon).", "optB88-vdW single point on a slab, with a search for lower electronic states, 2 runs (80 to 83 atoms): 48 to 85 s each on 16 vCPUs (AMD EPYC, Intel Xeon).", "RPBE single point on a slab, with a search for lower electronic states, 2 runs (80 to 83 atoms): 28 to 69 s each on 16 vCPUs (AMD EPYC, Intel Xeon).", "rev-vdW-DF2 force constants of an adsorbate by finite differences in the DFT code (83 atoms): 237 s on 16 vCPUs (AMD EPYC)."]}